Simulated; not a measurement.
{"conductor": "RuAl (CsCl type)", "boundary": "Σ5 (210)[001] symmetric tilt boundary", "disorientation_deg": 36.9, "guest": "Si in place of Ru", "series": ["The resistance that guests add to the Σ5 (210)[001] symmetric tilt boundary of RuAl (CsCl type)", "The resistance that Si adds to conductors' grain boundaries"], "method": "Landauer transmission at zero bias between two semi-infinite perfect crystals, from plane-wave PAW DFT in our DFT code, in r²SCAN, PBEsol and LAK (the meta-GGA of Lebeda, Aschebrock and Kümmel), all on one structure. The junction's potential comes from a slab of 158 atoms, with about 15 Å or more of each crystal, k-points that span 38 Å or more, a Gaussian smearing of 0.1 eV and no search for lower electronic states. Each crystal's potential comes from a bulk run of its own. The plane waves fade out smoothly around 450 eV in r²SCAN, 360 eV in PBEsol and 570 eV in LAK. The conductance per area, G, is averaged over the electrons' energies at 300 K, with the atoms at rest, and is summed over 638 inequivalent k-points in r²SCAN, which the program refined. With G₁ and G₂ the perfect crystals' ballistic conductances, the specific resistance is 1/G − (1/G₁ + 1/G₂)/2, a formula that takes the arriving electrons' directions to be randomised. 1 fΩ m² is 10⁻¹⁵ Ω m². Those sizes and methods are of the cell with 2.51 guests per nm². The clean boundary has the same cutoffs, in its own repeat.", "structure_found_by": "The clean boundary is flat, ordered and at 0 K. 1,671 trials on interatomic potentials, ranked by the learned potential PET-MAD, proposed its forms, at the crystal's own composition. r²SCAN relaxed the best in a periodic bicrystal, whose boundaries are about 12 Å apart, and this is the lowest that ended soundly, or the simplest that ties with it. It was then set between two perfect crystals at r²SCAN's lattice, which were held at the offset of that bicrystal's grains, and r²SCAN relaxed the 24 Å between them again, in a slab with about 7 Å or more of each. At 0.84 guests per nm², a learned potential proposed the guest's sites, r²SCAN relaxed 4 of them, and the lowest sound one was taken. Each denser cell starts from that site in a smaller repeat, with no new search, so it needn't be the lowest form at its coverage, and whether it would form wasn't calculated. Every cell was relaxed as a bicrystal with guests at one of its two boundaries, whose grains could part and slide, and then between perfect crystals as the clean one was. The guests are an ordered array, and not a random one. The dilute guest had no moment over 0.1 μB, so no cell has spin.", "tests": "On 15 ordered grain boundaries in 11 conductors, 25 Å of each crystal in the slab changed the resistance by at most 0.5%. Relaxing a region about 10 Å thicker around each of those boundaries changed its resistance by at most 2%. As a second code, SIESTA with TBtrans repeated 200 of our smaller ordered boundaries in PBEsol, on the same structures and by the same formula. Of those, 95 had a guest, and 183 were drawn at random. It gave no result on 2 more. Our DFT code's whole resistance differed from SIESTA's by a median 1.3%, and by at most 20%. In seven null tests, in which the guest was the host's own atom in a shaken supercell, the resistance came within 1.5% of the clean boundary's, and our margin for a real change is twice that. Without the refined run, what the guests add in the main method moved by a median 0.2% of the clean boundary's resistance, and by at most 3%, in 51 cells of 19 cases. A null test at copper's coherent twin was then 3.6% off, so without that run the margin is 7% at a boundary that reflects under a tenth.", "lab_check": "We found no usable measurement of what a known amount of an impurity adds to a boundary's resistance. On elemental metals' clean boundaries this method missed its lab check, as in earlier studies, since real polycrystals resisted up to several times as much.", "the_dilute_site": {"about": "In r²SCAN, PBEsol and RPBE, on r²SCAN's structures, scaled to each method's lattice, at a fixed length and at 0 K. A negative energy favours the boundary over the guest's lowest such site in the bulk. That form was also relaxed in a larger cell, of 432 sites, and these energies count from there. In 20 tests, twice the area moved such an energy by about 0.04 eV on average (3 to 6% of the mean size), and by 0.2 eV at most. The lab check above isn't of these energies.", "sort": "in place of Ru", "distance_from_the_boundary's_plane_A": 1.0, "segregation_energy_eV": {"r²SCAN": -2.22, "PBEsol": -2.23, "RPBE": -2.12}}, "by_coverage": [{"guests_per_nm2": 0.84, "guests'_spacing_along_their_rows_and_between_those_A": [8.9, 13.3], "doubts": ["Some of these results are doubtful; see the notes after them."], "results": {"r²SCAN": {"specific_resistance_fOhm_m2": 2.37, "conductance_per_fOhm_m2": 0.3207, "perfect_crystal's_ballistic_conductance_per_fOhm_m2": 1.34, "percent_of_channels_reflected": 76.0, "program's_estimate_of_the_k_sum's_error_in_the_conductance_percent": 0.9}, "PBEsol": {"specific_resistance_fOhm_m2": 2.21, "conductance_per_fOhm_m2": 0.3386, "perfect_crystal's_ballistic_conductance_per_fOhm_m2": 1.34, "percent_of_channels_reflected": 74.7, "program's_estimate_of_the_k_sum's_error_in_the_conductance_percent": 0.9}, "LAK": {"specific_resistance_fOhm_m2": 2.59, "conductance_per_fOhm_m2": 0.2995, "perfect_crystal's_ballistic_conductance_per_fOhm_m2": 1.33, "percent_of_channels_reflected": 77.4, "program's_estimate_of_the_k_sum's_error_in_the_conductance_percent": 0.8}}, "clean_boundary's_specific_resistance_fOhm_m2": {"r²SCAN": 1.81, "PBEsol": 1.7, "LAK": 1.95}, "added_resistance_fOhm_m2": {"r²SCAN": 0.56, "PBEsol": 0.51, "LAK": 0.64}, "added_as_percent_of_the_clean": {"r²SCAN": 31, "PBEsol": 30, "LAK": 33}, "agreement": "All 3 methods with a value have it raise the resistance, by 30% to 33%.", "in_r²SCAN": {"guest's_neighbours_within_1.25_times_its_shortest_bonds_A": {"Ru": [2.36, 2.36, 2.55, 2.55, 2.61, 2.61], "Al": [2.57, 2.77, 2.9]}, "widening_over_the_clean_boundary_A": -0.02, "grains'_slide_from_the_start_A": 0.09, "largest_change_in_a_distance_under_3.5_A_from_the_start_A": 0.08, "guest's_Bader_charge_e": "left out, as the program doubted its basins"}, "notes_on_the_results": {"doubts": ["In r²SCAN and PBEsol and LAK this cell or the clean one lacks the second, refined self-consistent run, so their difference is less sure.", "In the transmission's longer slab r²SCAN leaves a force of 0.16 eV/Å on a relaxed atom."]}}, {"guests_per_nm2": 2.51, "guests'_spacing_along_their_rows_and_between_those_A": [3.0, 13.4], "doubts": ["Some of these results are doubtful; see the notes after them."], "results": {"r²SCAN": {"specific_resistance_fOhm_m2": 2.5, "conductance_per_fOhm_m2": 0.3083, "perfect_crystal's_ballistic_conductance_per_fOhm_m2": 1.34, "percent_of_channels_reflected": 77.0, "program's_estimate_of_the_k_sum's_error_in_the_conductance_percent": 0.9}, "PBEsol": {"specific_resistance_fOhm_m2": 2.36, "conductance_per_fOhm_m2": 0.322, "perfect_crystal's_ballistic_conductance_per_fOhm_m2": 1.34, "percent_of_channels_reflected": 76.0, "program's_estimate_of_the_k_sum's_error_in_the_conductance_percent": 0.8}, "LAK": {"specific_resistance_fOhm_m2": 2.7, "conductance_per_fOhm_m2": 0.2894, "perfect_crystal's_ballistic_conductance_per_fOhm_m2": 1.33, "percent_of_channels_reflected": 78.2, "program's_estimate_of_the_k_sum's_error_in_the_conductance_percent": 0.8}}, "clean_boundary's_specific_resistance_fOhm_m2": {"r²SCAN": 1.81, "PBEsol": 1.7, "LAK": 1.95}, "added_resistance_fOhm_m2": {"r²SCAN": 0.69, "PBEsol": 0.66, "LAK": 0.76}, "added_as_percent_of_the_clean": {"r²SCAN": 38, "PBEsol": 39, "LAK": 39}, "agreement": "All 3 methods with a value have it raise the resistance, by 38% to 39%.", "in_r²SCAN": {"guest's_neighbours_within_1.25_times_its_shortest_bonds_A": {"Ru": [2.35, 2.35, 2.35, 2.35, 2.43, 2.43], "Al": [2.69, 2.69]}, "widening_over_the_clean_boundary_A": -0.04, "grains'_slide_from_the_start_A": 1.68, "largest_change_in_a_distance_under_3.5_A_from_the_start_A": 1.3, "guest's_Bader_charge_e": "left out, as the program doubted its basins"}, "notes_on_the_results": {"doubts": ["From its start at the searched site the grains slid by 1.7 Å, and neighbours' distances changed by up to 1.3 Å. So the boundary has changed its form, and the added resistance includes that.", "In r²SCAN and PBEsol and LAK this cell or the clean one lacks the second, refined self-consistent run, so their difference is less sure.", "In the transmission's longer slab r²SCAN leaves a force of 0.16 eV/Å on a relaxed atom."]}}], "the_boundary": {"about": "In r²SCAN, for the clean boundary in the periodic bicrystal. A bond joins unlike atoms within 3.23 Å. An atom is disturbed if its neighbours lie, as a root mean square, over a tenth of the shortest bond from their places in either grain.", "lattice_constants_A": [2.983, 2.983, 2.983], "energy_J_m2": 1.198, "excess_volume_A3_per_A2": 0.22, "repeat's_area_A2": 39.8, "the_boundary's_plane_is": "no mirror or glide plane", "disturbed_atoms_per_nm2": 40.2, "net_bonds_missing_per_nm2": 15.1, "shortest_distances_A": {"bicrystal": {"Al–Al": 2.62, "Al–Ru": 2.42, "Ru–Ru": 2.56}, "bulk": {"Al–Al": 2.98, "Al–Ru": 2.58, "Ru–Ru": 2.98}}}, "structure_at_2.51_guests_per_nm2": {"guest's_place_among_the_atoms_between_counted_from_0": 31, "repeat_in_the_plane_A": [[2.983, 0.0, 0.0], [0.0, 13.3405, 0.0]], "lower_crystal": {"fills_the_heights_below_A": -0.271, "vectors_A": [[2.983, 0.0, 0.0], [0.0, 6.6703, 0.0], [0.0, -2.6681, 1.3341]], "atoms_A": [["Ru", 0.001, 6.502, 6.066], ["Al", 1.492, 5.835, 8.067]]}, "atoms_between_A": [["Al", 1.492, 8.501, 0.066], ["Al", 1.492, 1.831, 0.066], ["Ru", 0.001, 3.831, 0.727], ["Ru", 0.001, 10.501, 0.728], ["Al", 1.492, 5.837, 1.392], ["Al", 1.492, 12.507, 1.391], ["Ru", 0.001, 1.166, 2.071], ["Ru", 0.001, 7.836, 2.07], ["Al", 1.492, 3.175, 2.73], ["Al", 1.492, 9.842, 2.733], ["Ru", 0.001, 11.853, 3.391], ["Ru", 0.001, 5.185, 3.391], ["Al", 1.492, 0.506, 4.09], ["Al", 1.492, 7.177, 4.09], ["Ru", 0.001, 9.184, 4.735], ["Ru", 0.001, 2.518, 4.728], ["Al", 1.492, 11.186, 5.385], ["Al", 1.492, 4.524, 5.383], ["Ru", 0.001, 6.509, 6.1], ["Ru", 0.001, 13.163, 6.093], ["Al", 1.492, 1.823, 6.7], ["Al", 1.492, 8.48, 6.722], ["Ru", 0.001, 10.486, 7.391], ["Ru", 0.001, 3.842, 7.39], ["Al", 1.492, 5.771, 8.068], ["Al", 1.493, 12.425, 8.098], ["Ru", 0.001, 1.114, 8.731], ["Ru", 0.001, 7.747, 8.856], ["Al", 1.492, 3.158, 9.199], ["Al", 1.492, 9.846, 9.208], ["Ru", 0.001, 11.619, 10.477], ["Si", 1.493, 6.947, 10.486], ["Ru", 0.001, 5.027, 10.478], ["Al", 1.493, 0.337, 10.487], ["Al", 1.493, 9.866, 11.771], ["Al", 1.493, 3.18, 11.78], ["Ru", 0.001, 7.763, 12.109], ["Ru", 0.001, 1.133, 12.236], ["Al", 1.493, 12.448, 12.884], ["Al", 1.493, 5.795, 12.916], ["Ru", 0.001, 3.862, 13.588], ["Ru", 0.001, 10.505, 13.587], ["Al", 1.493, 8.496, 14.25], ["Al", 1.493, 1.837, 14.27], ["Ru", 0.001, 6.529, 14.879], ["Ru", 0.001, 13.181, 14.885], ["Al", 1.493, 4.544, 15.595], ["Al", 1.493, 11.206, 15.594], ["Ru", 0.001, 9.2, 16.24], ["Ru", 0.001, 2.535, 16.245], ["Al", 1.493, 7.198, 16.891], ["Al", 1.493, 0.527, 16.889], ["Ru", 0.001, 5.206, 17.581], ["Ru", 0.001, 11.874, 17.582], ["Al", 1.493, 3.197, 18.239], ["Al", 1.493, 9.864, 18.237], ["Ru", 0.001, 7.863, 18.907], ["Ru", 0.001, 1.193, 18.904], ["Al", 1.493, 5.86, 19.581], ["Al", 1.493, 12.532, 19.582], ["Ru", 0.001, 10.527, 20.243], ["Ru", 0.001, 3.856, 20.244], ["Al", 1.493, 8.527, 20.914], ["Al", 1.493, 1.855, 20.913], ["Ru", 0.001, 13.193, 21.579], ["Ru", 0.001, 6.523, 21.579], ["Al", 1.493, 11.188, 22.246], ["Al", 1.493, 4.518, 22.245], ["Ru", 0.001, 2.515, 22.924], ["Ru", 0.001, 9.186, 22.924]], "upper_crystal": {"fills_the_heights_above_A": 23.245, "vectors_A": [[-2.983, 0.0, 0.0], [0.0, -6.6703, 0.0], [0.0, 2.6681, 1.3341]], "atoms_A": [["Ru", 0.001, 5.192, 17.576], ["Al", -1.49, 5.859, 19.577]]}}, "run_times": ["r²SCAN relaxation between two leads, in our DFT code (110 atoms): 31 s on one H200.", "r²SCAN relaxation of a bicrystal and its third vector, in our DFT code, 2 runs (204 atoms): 55 to 122 s each on 32 vCPUs (AMD EPYC).", "r²SCAN relaxation between two leads, in our DFT code, 2 runs (110 to 330 atoms): 161 to 517 s each on 32 vCPUs (AMD EPYC, Intel Xeon).", "r²SCAN transmission in our DFT code (474 atoms): 794 s on one H100.", "PBEsol transmission in our DFT code (474 atoms): 518 s on one H100.", "LAK transmission in our DFT code (474 atoms): 2,097 s on one H100.", "r²SCAN transmission in our DFT code, 2 runs (158 atoms): 1,518 to 2,661 s each on 32 vCPUs (AMD EPYC 9755, Intel Xeon).", "PBEsol transmission in our DFT code, 2 runs (158 atoms): 1,074 to 2,013 s each on 32 vCPUs (AMD EPYC 9755, Intel Xeon).", "LAK transmission in our DFT code, 2 runs (158 atoms): 971 to 3,049 s each on 32 vCPUs (AMD EPYC, Intel Xeon).", "r²SCAN relaxation of a bicrystal and its third vector, in our DFT code, 2 runs (68 atoms): 99 to 190 s each on 16 vCPUs (Intel Xeon 6975P-C, Intel Xeon Platinum 8488C)."]}